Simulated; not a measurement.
{"formula": "Ba2La2MgTi3O12", "space_group": "P-3", "property": "spin–orbit splittings at the band edges", "method": {"name": "r²SCAN with spin–orbit coupling", "program": "dft", "known_error": "In our tests on 11 semiconductors with no atom heavier than tellurium, r²SCAN's split-off energies were typically 5% under the measured ones (in Carrier and Wei, arXiv:cond-mat/0403409), while its gaps are usually too narrow, and its spin splittings have had only one test against measurement (Sakano et al., arXiv:1205.3005)."}, "notes": ["The bands, and so the gap, were made self-consistent with spin–orbit coupling, with no atom moved.", "The crystal has an inversion, which with time reversal keeps every level twofold, so no band's spins are split.", "The remaining notes are on the crystal's structure and ground state.", "The gap in r²SCAN is typically 20 to 30% too narrow, by our tests."], "caution": "Some of these results are doubtful; see the notes after them.", "structure": {"cell": {"a": 5.627, "c": 27.26}, "sites": [["Ba", "2c", 0, 0, 0.3728], ["Ba", "2d", "1/3", "2/3", 0.2885], ["Ba", "2d", "1/3", "2/3", 0.5423], ["La", "2c", 0, 0, 0.1228], ["La", "2d", "1/3", "2/3", 0.0408], ["La", "2d", "1/3", "2/3", 0.7948], ["Mg", "1a", 0, 0, 0], ["Mg", "2d", "1/3", "2/3", 0.1638], ["Ti", "1b", 0, 0, 0.5], ["Ti", "2c", 0, 0, 0.2444], ["Ti", "2d", "1/3", "2/3", 0.4152], ["Ti", "2d", "1/3", "2/3", 0.6696], ["Ti", "2d", "1/3", "2/3", 0.9179], ["O", "6g", 0.001, 0.4963, 0.3729], ["O", "6g", 0.0116, 0.4368, 0.8774], ["O", "6g", 0.0955, 0.314, 0.2043], ["O", "6g", 0.1009, 0.7564, 0.9585], ["O", "6g", 0.1551, 0.3421, 0.7126], ["O", "6g", 0.1651, 0.8321, 0.4576]], "relaxed_in": "r²SCAN", "starting_structure": "a calculated one from the Materials Project"}, "values": {"r²SCAN_gap_without_the_coupling_eV": 2.43, "r²SCAN_gap_with_the_coupling_eV": 2.4, "valence_top_at": "Γ", "conduction_bottom_at": "Γ", "valence_spin_splitting_meV": 0, "valence_spin_splitting_coefficient_α_eV_Å": 0, "conduction_spin_splitting_meV": 0, "conduction_spin_splitting_coefficient_α_eV_Å": 0}, "ground_state": {"method": "r²SCAN", "program": "dft", "energy_above_hull_meV_per_atom": 9, "magnetic_order": "none"}, "notes_on_the_results": {"notes": ["Without the coupling, the conduction edge at Γ has three levels within 2.1 meV. With it, the second pair of levels there lies 2.1 meV higher than the first, and the third 32 meV higher. The closest fit to one threefold level has a split-off energy of 31 meV, with the reverse of the coupling's sign in p orbitals. That doesn't count as a value, since they may be unrelated f levels of La.", "Without the coupling, the valence edge isn't a threefold level that lies clear of the other bands, so it gets no split-off energy.", "The remaining notes are on the crystal's structure and ground state.", "The crystal's relaxation began in space group P-1 with 60 atoms in the primitive cell, and ended within 0.03 Å of the higher symmetry of space group P-3."]}, "run_times": {"this_property": ["r²SCAN+SOC single point with band energies (60 atoms, 16 k-points, with a search for the band edges over many further k-points): 2.8 min on 16 vCPUs (Intel Xeon)."]}}